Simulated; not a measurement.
{"formula": "Mo3Te2S4", "space_group": "P3m1", "property": "Seebeck coefficient against doping and temperature", "of": {"carriers": "electrons"}, "method": {"name": "Boltzmann equation at a constant relaxation time, on r²SCAN's bands with spin–orbit coupling and without rVV10", "program": "The DFT code and BoltzTraP2 26.3.1", "known_error": "In our tests on six undoped semimetals at 300 K, it had the wrong sign in four, and missed the measured coefficients by 9 to 177 μV/K. In later tests with the DFT code on ScAs and WSi₂, whose bands overlap by over 1 eV, it had the right signs, and missed their small coefficients by up to 7 μV/K. In our tests on 18 doped crystals with gaps under 1 eV in r²SCAN, it missed 76 measured coefficients by 24 μV/K in the median, and nine in ten by under 100. Our checks add no k-points between the lines that a note describes, so a value can occasionally be off by several times what they show, above all where many bands cross near an edge, as in a supercell."}, "notes": ["Each mass is that of one parabolic band with as many electrons and the same conductivity or Seebeck coefficient. Those are of the electrons alone, and count the undoped crystal's own among them.", "While one sign of carrier conducts, the coefficient depends on how the relaxation time changes with energy, and not on its length. The second set of values has scattering in proportion to the density of states, which in doped crystals missed measurements by more, nearly always falling short, and sometimes had the wrong sign. Among undoped semimetals it had the measured sign in CoSi, NbP, NbAs, TaAs and ScAs, but on r²SCAN's bands not in Fe₂VAl.", "Doping only moves the Fermi level in the static crystal's bands, which is crude at 10²¹ per cm³. Phonon drag and polarons are left out, and whether the crystal can be so doped or so heated isn't calculated."], "caution": "Some of these results are doubtful; see the notes after them.", "structure": {"cell": {"a": 3.283, "c": 20.191}, "sites": [["Mo", "1a", 0, 0, 0], ["Mo", "1a", 0, 0, 0.3635], ["Mo", "1b", "1/3", "2/3", 0.667], ["Te", "1b", "1/3", "2/3", 0.0941], ["Te", "1b", "1/3", "2/3", 0.9058], ["S", "1a", 0, 0, 0.5917], ["S", "1a", 0, 0, 0.7424], ["S", "1b", "1/3", "2/3", 0.2881], ["S", "1b", "1/3", "2/3", 0.4388]], "relaxed_in": "r²SCAN+rVV10", "starting_structure": "a calculated one from the Alexandria database"}, "values": {"net_doping_per_cm3": [1e+18, 1e+19, 1e+20, 1e+21], "seebeck_coefficient_microvolt_per_K": {"300 K": [10, 9, -4, -23], "600 K": [0, -2, -13, -44], "900 K": [-9, -10, -18, -54]}, "seebeck_coefficient_with_scattering_by_density_of_states_microvolt_per_K": {"300 K": [-14, -17, -37, -11], "600 K": [-21, -22, -31, -22], "900 K": [-28, -28, -32, -25]}, "seebeck_coefficient_by_axis_microvolt_per_K": {"a": {"300 K": [10, 9, -4, -23], "600 K": [0, -2, -13, -43], "900 K": [-9, -10, -18, -53]}, "c": {"300 K": [null, null, null, null], "600 K": [null, null, null, null], "900 K": [null, null, null, null]}}, "conductivity_over_relaxation_time_1e18_per_ohm_m_s": {"300 K": [14, 14, 14, 33], "600 K": [18, 18, 18, 32], "900 K": [21, 21, 22, 32]}, "conductivity_over_relaxation_time_by_axis_1e18_per_ohm_m_s": {"a": {"300 K": [21, 21, 21, 49], "600 K": [27, 27, 27, 48], "900 K": [32, 32, 32, 48]}, "c": {"300 K": [null, null, null, null], "600 K": [null, null, null, null], "900 K": [null, null, null, null]}}, "undoped_seebeck_coefficient_microvolt_per_K": {"300 K": 11, "600 K": 0, "900 K": -9}, "undoped_seebeck_coefficient_with_scattering_by_density_of_states_microvolt_per_K": {"300 K": -14, "600 K": -21, "900 K": -28}, "undoped_seebeck_coefficient_by_axis_microvolt_per_K": {"a": {"300 K": 11, "600 K": 0, "900 K": -9}, "c": {"300 K": null, "600 K": null, "900 K": null}}, "undoped_conductivity_over_relaxation_time_1e18_per_ohm_m_s": {"300 K": 14, "600 K": 18, "900 K": 21}, "undoped_conductivity_over_relaxation_time_by_axis_1e18_per_ohm_m_s": {"a": {"300 K": 21, "600 K": 27, "900 K": 32}, "c": {"300 K": null, "600 K": null, "900 K": null}}, "undoped_carriers_of_each_sign_per_cm3": {"300 K": 1.6e+20, "600 K": 2.3e+20, "900 K": 3.2e+20}, "fermi_level_above_the_conduction_band_bottom_eV": {"300 K": [0.05, 0.05, 0.06, 0.26], "600 K": [0.05, 0.05, 0.07, 0.25], "900 K": [0.06, 0.06, 0.08, 0.24]}, "conductivity_mass_in_electron_masses": {"300 K": [0.64, 0.64, 0.65, 0.86], "600 K": [0.7, 0.7, 0.71, 0.89], "900 K": [0.79, 0.79, 0.8, 0.97]}, "seebeck_mass_in_electron_masses": {"300 K": [1.3, 1.3, 1.2, 0.78], "600 K": [1.1, 1.1, 1.1, 0.81], "900 K": [1.0, 1.0, 0.98, 0.85]}, "highest_power_factor_over_relaxation_time_1e10_W_per_m_K2_s": {"300 K": 3.1, "600 K": 6.5, "900 K": 9.3}, "doping_at_that_power_factor_per_cm3": {"300 K": 5e+20, "600 K": 8e+20, "900 K": 1e+21}, "seebeck_coefficient_at_that_power_factor_microvolt_per_K": {"300 K": -39, "600 K": -48, "900 K": -54}, "overlap_of_these_bands_eV": 0.07}, "ground_state": {"method": "r²SCAN+rVV10", "program": "dft", "energy_above_hull_meV_per_atom": 84, "magnetic_order": "none"}, "notes_on_the_results": {"notes": ["The undoped crystal's own electrons and holes change the coefficient by 10 μV/K or more up to 10²⁰ per cm³ at 300 K, up to 10²⁰ at 600 K and up to 10²¹ at 900 K, and the second set's often at heavier doping and lower temperature too. Those values, of which some even have their sign reversed, hang on the overlap, and on giving electrons and holes the same relaxation time. r²SCAN can close a real gap. HSE06 gives these bands no gap.", "The bands have an overlap of 0.07 eV, against a gap or overlap of under 0.05 eV without spin–orbit coupling. A narrow gap or an overlap can change much with the method, and these results with it.", "The sums count the calculated bands' states within 1.2 eV of the band edges, with BoltzTraP2's limit on the Fermi function's argument (fd._FD_XMAX) set to 60. For the second set, our script finds the mean squared velocity at each energy in bins of 0.005 meV, on up to eight randomly shifted k-meshes.", "BoltzTraP2 interpolated the bands from 547 k-points that symmetry leaves distinct, and misses further points near the edges by about 4 meV. The crystal's lattice planes lie up to 20.2 Å apart, so each k-point near a band edge was put on a line of 16 across the zone, at right angles to those planes. As a check, the sums were repeated with lines of half as many, and with a Fourier series that is smoother from one line to the next, and on a coarser mesh of the interpolated bands, each time with other random shifts. That changes the given tables of Seebeck coefficients and conductivities by 4% or less, with a coefficient's size taken as at least 86 μV/K and at most 500. Any that it changes by over 5%, or doesn't give, is null, as is an axis's coefficient wherever its conductivity is. So is any mass or power factor that rests on one, or itself changes by over 10%, or whose best doping isn't settled.", "If the real crystal has a gap, even HSE06 may leave it too narrow or closed, since the structure was relaxed without one, which can move the bonds that set it.", "The undoped values hang on the overlap, and the coefficient above all on the assumption that electrons and holes have the same relaxation time. At 300 K the two sets disagree even in its sign, so the bands alone don't settle it.", "The values without an axis are for grains of all orientations side by side. It can conduct under 5% as well along c as it does at best, so the coefficient there is of little use, and a few carriers of the other sign can set it.", "The highest power factor is sought among the dopings of 10¹⁷ to 10²¹ per cm³ that give the coefficient the carriers' own sign, and leave the Fermi level within 0.5 eV of the overlap. At 900 K it is still rising at one of those limits. At 300, 600 and 900 K its coefficient is under 100 μV/K in size, so the carriers' own conduction of heat would leave a poor thermoelectric.", "The remaining notes are on the crystal's structure and ground state.", "The ground state's bands, in r²SCAN+rVV10, touch or overlap only slightly, and that functional can close a real gap."]}, "run_times": {"this_property": ["r²SCAN single point, 3 runs (9 atoms): from 15 s (98 k-points) to 32 s (450 k-points) on 4 vCPUs (Intel Xeon), summing to 63 s.", "r²SCAN single point with band energies, 2 runs (9 atoms, 288 k-points): 10 s (bands at 172 k-points) and 25 s (bands at 481 k-points) on 16 vCPUs (Intel Xeon).", "r²SCAN single point with band energies, 2 runs (9 atoms, 288 k-points): 19 s (bands at 11 k-points) and 25 s (bands at 54 k-points) on 4 vCPUs (Intel Xeon).", "r²SCAN+SOC single point with band energies, 3 runs (9 atoms, 338 k-points): from 21 s (bands at 32 k-points) to 48 s (bands at 115 k-points) on 16 vCPUs (Intel Xeon), summing to 1.7 min.", "r²SCAN+SOC single point with band energies, 2 runs (9 atoms, 338 k-points): 4.2 min (bands at 182 k-points) and 4.6 min (bands at 181 k-points) on 4 vCPUs (Intel Xeon).", "BoltzTraP2, band interpolation and Boltzmann transport, 4 runs (9 atoms, 18 bands): from 27 s (279 irreducible k-points) to 1.9 min (547 irreducible k-points) on 4 vCPUs (AMD EPYC), summing to 4.9 min.", "Together these used 98 vCPU-minutes."]}}